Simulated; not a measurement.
{"formula": "Cu5Zn7Ga", "space_group": "Imm2", "property": "Bader charges", "method": {"name": "r²SCAN, with Bader's analysis of the density", "program": "our DFT code", "known_error": "In our tests on over 100 crystals, our DFT code's and VASP's mean charges of an element differed by 0.01 e in the median, and by about 0.3 e at most, in perchlorates, where our DFT code's match a calculation with all the electrons."}, "notes": ["Sites are numbered by element in the order of the structure's list, and are given only where an element's atoms differ by 0.05 e or more.", "A Bader charge is not an oxidation state: in a salt it's usually smaller, and in an alloy it also counts how the atoms share the space.", "Our own script averages the atoms' charges, and gives any maximum of the density on a bond between two like atoms of a non-metal or metalloid to those atoms.", "Electrons between the atoms, as in an electride, count as an atom's unless the density has a maximum there."], "structure": {"cell": {"a": 4.9, "b": 8.412, "c": 8.628}, "sites": [["Cu", "2a", 0, 0, 0], ["Cu", "8e", 0.2455, 0.2565, 0.0029], ["Zn", "2a", 0, 0, 0.505], ["Zn", "2b", 0, 0.5, 0.1616], ["Zn", "2b", 0, 0.5, 0.8544], ["Zn", "4d", 0, 0.1726, 0.2498], ["Zn", "4d", 0, 0.1739, 0.7571], ["Ga", "2b", 0, 0.5, 0.5325]], "relaxed_in": "r²SCAN", "starting_structure": "a calculated one from the Alexandria database"}, "values": {"mean_charges_e": {"Cu": -0.24, "Zn": 0.14, "Ga": 0.2}, "charges_of_unlike_sites_e": {"Zn1": 0.02, "Zn2": 0.22, "Zn3": 0.14, "Zn4": 0.16, "Zn5": 0.14}, "mean_basin_volumes_Å3": {"Cu": 12.8, "Zn": 14.0, "Ga": 15.8}}, "ground_state": {"method": "r²SCAN", "program": "our DFT code", "energy_above_hull_meV_per_atom": 82, "magnetic_order": "none"}, "notes_on_the_results": {"notes": ["The remaining notes are on the crystal's structure and ground state.", "The crystal's relaxation began in space group Cm with 13 atoms in the primitive cell, and ended within 0.03 Å of the higher symmetry of space group Imm2."]}, "run_times": {"this_property": ["Our DFT code, r²SCAN single point with Bader charges (13 atoms, 500 k-points): 68 s on 16 vCPUs (Intel Xeon)."]}}